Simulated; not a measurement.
{"formula": "CsLuZnS3", "space_group": "Cmcm", "property": "refractive index and optical absorption", "method": {"name": "r²SCAN+rVV10 by independent particles, moved to HSE06's gap, without excitons, local fields, phonons or spin–orbit coupling", "program": "dft", "known_error": "In our tests on 54 crystals with direct gaps over 1.2 eV, it missed the refractive index measured below the gap by 3% on average, while Abbe numbers were about a quarter too high, and absorption near the edge was often only half the measured."}, "notes": ["The onsets share the error of HSE06's gap. In our tests on 150 semiconductors to which it gave 1 to 4 eV, HSE06 missed the measured gap by 0.3 eV on average, and was up to about 1 eV too narrow in ionic ones.", "Coordinates of k are in the reciprocal axes of the conventional cell.", "The remaining notes are on the crystal's structure and ground state.", "The gap in r²SCAN+rVV10 is typically 20 to 30% too narrow, by our tests."], "values": {"refractive_index_at_long_wavelengths": 2.17, "electronic_permittivity": 4.73, "refractive_index_at_589_nm": 2.26, "refractive_index_at_589_nm_by_polarisation": {"along a": 2.28, "along b": 2.18, "along c": 2.3}, "birefringence_at_long_wavelengths": 0.096, "birefringence_at_589_nm": 0.114, "abbe_number": 20, "onset_of_direct_absorption_at_1_per_μm_eV": 3.8, "onset_above_band_gap_eV": 0.13, "onset_of_direct_absorption_at_10_per_μm_eV": 4.55, "direct_absorption_at_589_nm_per_μm": 0, "efficiency_of_an_ideal_solar_cell_0.5_μm_thick_by_direct_absorption_percent": 0.3}, "structure": {"cell": {"a": 3.92, "b": 15.288, "c": 10.329}, "sites": [["Cs", "4c", 0, 0.2608, 0.25], ["Lu", "4a", 0, 0, 0], ["Zn", "4c", 0, 0.5414, 0.25], ["S", "4c", 0, 0.9499, 0.25], ["S", "8f", 0, 0.3856, 0.556]], "relaxed_in": "r²SCAN+rVV10", "starting_structure": "a calculated one, made by putting other elements into a structure from the Materials Project or the Crystallography Open Database and relaxing it with the learned potential PET-OMat"}, "ground_state": {"method": "r²SCAN+rVV10", "program": "dft", "energy_above_hull_meV_per_atom": 0, "magnetic_order": "none"}, "notes_on_the_results": {"notes": ["Every transition is moved up by 0.65 eV, which makes the least direct gap 3.74 eV, as in HSE06. The band gap in HSE06 is 3.67 eV, and without phonons nothing is absorbed between the two.", "The transition across r²SCAN+rVV10's least direct gap, at the zone-boundary point k = (0, 1, 0), is weak: its Kane energy 2|p|²/m is 0.77 eV, as a mean over polarisations (2.3 along a, 0.00 along b and 0.00 along c). The first transition at that point whose mean Kane energy is 1 eV or more lies 0.89 eV higher.", "Some polarisation reaches 1 per μm at 3.75 eV, and at 4.20 eV all of them do, a spread of 0.46 eV. By axis, it is first reached at 3.75 eV along a, 4.02 eV along b and 4.20 eV along c.", "Up to 11 eV, the mean ε₂, smoothed by 0.1 eV, has peaks of 7.7 at 5.4 eV and 6.9 at 7.8 eV."]}, "run_times": {"this_property": ["HSE06 single point with band energies (12 atoms, 20 k-points, bands at 5 k-points): 21 s on 16 vCPUs (AMD EPYC).", "r²SCAN+rVV10 single point with independent-particle optics (12 atoms, 81 k-points, 131 bands, k·p interpolation between the k-points): 59 s on 4 vCPUs (AMD EPYC).", "r²SCAN+rVV10 single point with independent-particle optics (12 atoms, 81 k-points, 1 k-point for the optics, 35 empty bands): 28 s on 4 vCPUs (AMD EPYC).", "Together these used 11 vCPU-minutes."]}}